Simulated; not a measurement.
{"formula": "C6H7ClO4S", "space_group": "P2_12_12_1", "property": "spin–orbit splittings at the band edges", "method": {"name": "r²SCAN with spin–orbit coupling", "program": "dft", "known_error": "In our tests on 11 semiconductors with no atom heavier than tellurium, r²SCAN's split-off energies were typically 5% under the measured ones (in Carrier and Wei, arXiv:cond-mat/0403409), while its gaps are usually too narrow, and its spin splittings have had only one test against measurement (Sakano et al., arXiv:1205.3005)."}, "notes": ["The bands, and so the gap, were made self-consistent with spin–orbit coupling, with no atom moved.", "Coordinates of k are in the reciprocal axes of the conventional cell.", "The remaining notes are on the crystal's structure and ground state.", "In a crystal of molecules, the gap in r²SCAN+rVV10 was typically 35 to 45% narrower than by G₀W₀ in our tests."], "values": {"r²SCAN_gap_without_the_coupling_eV": 4.48, "r²SCAN_gap_with_the_coupling_eV": 4.48, "valence_top_at": "Γ", "conduction_bottom_at": "near k = (0.33, 0, 0)", "valence_spin_splitting_meV": 0, "valence_spin_splitting_coefficient_α_eV_Å": "under 0.05", "conduction_spin_splitting_meV": 0}, "structure": {"cell": {"a": 6.595, "b": 10.825, "c": 10.791}, "sites": [["C", "4a", 0.027, 0.043, 0.1227], ["C", "4a", 0.0348, 0.7824, 0.0784], ["C", "4a", 0.0324, 0.8581, 0.9812], ["C", "4a", 0.0328, 0.9955, 0.989], ["C", "4a", 0.0413, 0.8289, 0.2088], ["C", "4a", 0.1251, 0.9596, 0.216], ["H", "4a", 0.034, 0.6834, 0.0624], ["H", "4a", 0.0854, 0.1371, 0.126], ["H", "4a", 0.1121, 0.3256, 0.2521], ["H", "4a", 0.1027, 0.9989, 0.3081], ["H", "4a", 0.135, 0.7673, 0.2646], ["H", "4a", 0.157, 0.0374, 0.9379], ["H", "4a", 0.2122, 0.0405, 0.6964], ["O", "4a", 0.0048, 0.4737, 0.9767], ["O", "4a", 0.1531, 0.5455, 0.5685], ["O", "4a", 0.1836, 0.275, 0.971], ["O", "4a", 0.1913, 0.5469, 0.3491], ["S", "4a", 0.1907, 0.4068, 0.9673], ["Cl", "4a", 0.0313, 0.8005, 0.8302]], "relaxed_in": "r²SCAN+rVV10", "starting_structure": "a measured one from the Crystallography Open Database"}, "ground_state": {"method": "r²SCAN+rVV10", "program": "dft", "energy_above_hull_meV_per_atom": 290, "magnetic_order": "none"}, "notes_on_the_results": {"notes": ["Without the coupling, neither edge is a threefold level that lies clear of the other bands, so no split-off energy is given.", "Spins at the valence edge: the band's two branches lie within 1 meV of each other. Near Γ they have no splitting that is linear in k, or one with a coefficient under 0.05 eV Å.", "Spins at the conduction edge: the band's two branches lie within 1 meV of each other. The edge lies 0.159 Å⁻¹ from the zone-boundary point k = (0.5, 0, 0), where time reversal makes them meet, and 31 meV lower than the band there. That is more than the splitting, so the edge has been moved by something else, and no linear coefficient describes it."]}, "run_times": {"this_property": ["r²SCAN single point, 2 runs (76 atoms): 12 s (16 k-points) and 33 s (54 k-points) on 16 vCPUs (Intel Xeon).", "r²SCAN single point with band energies, 3 runs (76 atoms, 16 k-points): from 31 s (bands at 19 k-points) to 83 s (bands at 48 k-points) on 16 vCPUs, summing to 2.5 min.", "r²SCAN+SOC single point with band energies (76 atoms, 16 k-points, with a search for the band edges over many further k-points): 7.0 min on 16 vCPUs (Intel Xeon).", "Together these used 2.7 vCPU-hours."]}}